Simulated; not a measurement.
{"formula": "AgTe", "space_group": "C2/m", "property": "Bader charges", "method": {"name": "r²SCAN+rVV10, with Bader's analysis of the density", "program": "our DFT code", "known_error": "In our tests on over 100 crystals, our DFT code's and VASP's mean charges of an element differed by 0.01 e in the median, and by about 0.3 e at most, in perchlorates, where our DFT code's match a calculation with all the electrons."}, "notes": ["A Bader charge is not an oxidation state: in a salt it's usually smaller, and in an alloy it also counts how the atoms share the space.", "Our own script averages the atoms' charges, and gives any maximum of the density on a bond between two like atoms of a non-metal or metalloid to those atoms.", "Electrons between the atoms, as in an electride, count as an atom's unless the density has a maximum there.", "The values leave out spin–orbit coupling."], "values": {"mean_charges_e": {"Ag": 0.19, "Te": -0.19}, "mean_basin_volumes_Å3": {"Ag": 20.2, "Te": 30.5}}, "structure": {"cell": {"a": 12.631, "b": 4.036, "c": 4.132, "beta": 105.54}, "sites": [["Ag", "4i", 0.1667, 0, 0.0213], ["Te", "4i", 0.3862, 0, 0.5154]], "relaxed_in": "r²SCAN+rVV10", "starting_structure": "a calculated one from the Alexandria database"}, "ground_state": {"method": "r²SCAN+rVV10", "program": "our DFT code", "energy_above_hull_meV_per_atom": 107, "magnetic_order": "none"}, "notes_on_the_results": {"notes": ["The remaining notes are on the crystal's structure and ground state.", "Another structure of this formula, a measured one (COD 9003495) in space group Pnma, lies 98 meV per atom below the crystal."]}, "run_times": {"this_property": ["Our DFT code, r²SCAN+rVV10 single point with Bader charges (4 atoms, 2,304 k-points): 23 s on 16 vCPUs (Intel Xeon)."]}}